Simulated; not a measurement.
{"formula": "Na3CrZr2S6", "space_group": "C2/m", "property": "plasma frequency and Fermi velocity", "method": {"name": "r²SCAN", "program": "The DFT code and BoltzTraP2 26.3.1", "known_error": "In our tests on 28 metals, its plasma frequencies missed the measured ones by 13% in the median and were mostly too high, most of all in the magnets Fe and FeSn, at 1.7 and 2.6 times the measured."}, "notes": ["BoltzTraP2 interpolated the bands from 728 irreducible k-points. The sums over the Fermi surface are at 300 K, without spin–orbit coupling. The plasma frequency is Drude's, unscreened. All electrons are taken to have one mean free path λ, which isn't calculated. Correlations that make electrons heavier are left out.", "These are the figures of the magnetic order that is given, and can change much with that order.", "The remaining notes are on the crystal's structure and ground state.", "Without a U, r²SCAN can turn an insulating sulfide or selenide with moments into a metal, as r²SCAN did GaV₄S₈ in our tests, though most such metals had no gap in HSE06 either.", "r²SCAN can give a metal moments that are too large, or that the real one lacks, and can choose the wrong order.", "r²SCAN puts the magnetic metals Cr, Fe and Co too low in energy beside many of their compounds, so this crystal's energy above the hull may be too high."], "caution": "The crystal's structure or ground state is in some doubt; see the notes after the results.", "structure": {"cell": {"a": 6.389, "b": 11.157, "c": 6.952, "beta": 107.23}, "sites": [["Na", "2a", 0, 0, 0], ["Na", "4g", 0, 0.3355, 0], ["Cr", "2d", 0, 0.5, 0.5], ["Zr", "4h", 0, 0.1718, 0.5], ["S", "4i", 0.247, 0, 0.7104], ["S", "8j", 0.2434, 0.334, 0.7244]], "relaxed_in": "r²SCAN", "starting_structure": "a calculated one from the Alexandria database"}, "values": {"plasma_frequency_eV": 1.9, "rms_fermi_velocity_1e5_m_per_s": 3.26, "resistivity_times_mean_free_path_1e-16_ohm_m2": 45.7, "lowest_plasma_frequency_eV": 0.82, "highest_plasma_frequency_eV": 2.34, "resistivity_times_mean_free_path_along_best_axis_1e-16_ohm_m2": 30.5, "resistivity_times_mean_free_path_along_worst_axis_1e-16_ohm_m2": 236, "spin_polarisation_of_current_percent": -100}, "ground_state": {"method": "r²SCAN", "program": "dft", "energy_above_hull_meV_per_atom": 35, "magnetic_order": "ferromagnetic", "kind_of_order_is_decided_in_this_method": false}, "notes_on_the_results": {"notes": ["The plasma frequency is 2.34 eV along a, 2.17 along b and 0.82 normal to the ab plane, with a root mean square of 1.90.", "The resistivity times λ is 30.5 × 10⁻¹⁶ Ω m² along a, 35.0 along b and 236 normal to the ab plane, with a harmonic mean of 45.7.", "The mean plasma frequency is 0.09 eV for the majority spin and 1.90 eV for the minority spin, which add in squares. In these sums the two spins have 0.01 and 0.25 states per eV and atom, with root-mean-square velocities of 0.85 and 3.31 × 10⁵ m/s. With one relaxation time, the current's spin polarisation is 100%, in favour of the minority spin.", "The remaining notes are on the crystal's structure and ground state.", "The magnetic order is undecided, since the lowest states are too close to rank with confidence."]}, "run_times": {"this_property": ["r²SCAN single point with band energies, 5 runs (12 atoms, 450 k-points, spin-polarised): from 47 s (bands at 320 k-points) to 66 s (bands at 728 k-points) on 16 vCPUs (Intel Xeon), summing to 4.8 min.", "BoltzTraP2, band interpolation and Boltzmann transport, 3 runs (12 atoms, 7 bands): from 3 s (110 irreducible k-points) to 4 s (728 irreducible k-points) on 4 vCPUs (Intel Xeon), summing to 10 s.", "Together these used 78 vCPU-minutes."]}}